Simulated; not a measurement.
{"formula": "Mn7O12", "space_group": "Im-3", "property": "relaxed structure and formation energy", "method": {"name": "r²SCAN+U (U = 1.7 eV on Mn)", "program": "dft", "known_error": "On oxides and halides with a U in our tests, it missed measured formation enthalpies by 0.03 eV per atom and volumes by 1% on average. Its competing phases and elements may have used any of our builds. Put on one zero, their energies agreed within 0.13 meV per atom in nine of ten, but about one magnetic run in fifty ended in another state."}, "notes": ["A learned potential took the relaxation's first steps, and DFT finished it. No distortion of lower symmetry was looked for, except any that an order of spins or orbitals brings, so the crystal may be unstable against one.", "The hull is built from a list of measured and predicted phases of these elements, in the same method. Most of those were relaxed by a learned potential and then loosely by DFT, which in a few left the potential's cell as it was.", "The energies of the metals with a U, and of O₂, F₂ and Cl₂, each have a shift that is fitted to measured formation enthalpies.", "The states at the Fermi level are averaged over about 0.1 eV.", "A label such as Mn1 counts that element's sites, in the structure's order.", "The formation energy is relative to Mn's fitted energy and O₂'s fitted energy.", "Our list of phases has no other structure of this formula, so none was compared.", "The relaxed crystal is itself among the listed phases, one from the Materials Project.", "r²SCAN+U can choose the wrong magnetic order, or give one to a crystal that really has none."], "caution": "Some of these results are doubtful; see the notes after them.", "values": {"formation_energy_eV_per_atom": -1.891, "energy_above_hull_meV_per_atom": 41, "band_gap_eV": 0.0, "states_at_fermi_level_per_eV_per_atom": 0.22, "unenhanced_sommerfeld_coefficient_mJ_per_K2_per_mol_of_atoms": 0.53, "density_g_per_cm3": 5.03, "volume_Å3_per_atom": 10.02, "magnetic_order": "ferromagnetic", "kind_of_order_is_decided_in_this_method": false, "net_moment_μB_per_formula_unit": 25.0, "dimensions_of_bonding": 3, "is_polar": false, "nearest_neighbours_Å": {"Mn–O": 1.91}, "neighbours": {"Mn1": "8 O (4 at 1.91 and 4 at 2.63 Å) [MnO₄ square]", "Mn2": "6 O at 1.92 Å [MnO₆ octahedron, angles 86 to 94°]", "O": "4 Mn (1 at 1.91, 2 at 1.92 and 1 at 2.63 Å)"}, "shortest_distances_of_other_pairs_Å": {"Mn–Mn": 3.14}, "lowest_mixture_of_other_formulas": [{"formula": "Mn5O8", "space_group": "C2/m", "share_of_atoms": 0.684, "formation_energy_eV_per_atom": -1.976, "structure_is_from": "the Materials Project"}, {"formula": "MnO2", "space_group": "P4_2/mnm", "share_of_atoms": 0.316, "formation_energy_eV_per_atom": -1.836, "structure_is_from": "the Materials Project"}], "energy_above_that_mixture_meV_per_atom": 41}, "structure": {"cell": {"a": 7.247}, "sites": [["Mn", "6b", 0, 0.5, 0.5], ["Mn", "8c", 0.25, 0.25, 0.25], ["O", "24g", 0, 0.1881, 0.3148]], "relaxed_in": "r²SCAN+U (U = 1.7 eV on Mn)", "before_relaxation": {"source": "a calculated one from the Materials Project", "space_group": "Im-3", "cell": {"a": 7.222}, "sites": [["Mn", "6b", 0, 0.5, 0.5], ["Mn", "8c", 0.25, 0.25, 0.25], ["O", "24g", 0, 0.1874, 0.314]]}}, "notes_on_the_results": {"notes": ["Through its 8 O, Mn1 shares edges with 12 Mn. Through its 6 O, Mn2 shares edges with 6 Mn, and corners with 6 Mn (Mn–O–Mn 141°).", "Occupations of the d shells' natural orbitals, out of 1 for each spin, with U = 1.7 eV on Mn: Mn1, majority 0.99 × 3, 0.98, 0.51 and minority 0.26, 0.11, 0.10, 0.06, 0.04; Mn2, majority 0.99 × 3, 0.57 × 2 and minority 0.26 × 2, 0.11, 0.10 × 2.", "The electrons with a U may settle in several states, and this is the lowest that a search found in this cell.", "Its electrons could fill whole bands, but these overlap the next by at least 1.29 eV.", "The crystal comes out as a metal with its U, which suits insulators: a U favours moments, and an order of charges or orbitals that would open a gap can be missed."]}, "run_times": {"relaxation_and_ground_state": ["The learned potential PET-OMat, first guess at the structure, which DFT may not use (19 atoms): 15 s on 4 vCPUs (Intel Xeon).", "r²SCAN+U single point, 15 runs (19 atoms, spin-polarised): from 5 s (3×3×3 k-mesh, light settings) to 41 s (4×4×4 k-mesh) on 4 vCPUs, summing to 4.2 min.", "r²SCAN+U single point, 10 runs (spin-polarised): from 9 s (19 atoms, 6×6×6 k-mesh, light settings) to 38 s (38 atoms, 108 k-points, light settings) on 16 vCPUs (AMD EPYC), summing to 3.3 min.", "r²SCAN+U search for the lowest filling of the orbitals, 2 runs (19 atoms, 3×3×3 k-mesh, spin-polarised, light settings): 8 to 9 s each on 4 vCPUs (Intel Xeon 6975P-C).", "r²SCAN+U relaxation (19 atoms, 6×6×6 k-mesh, spin-polarised, 5 steps): 19 s on 4 vCPUs (Intel Xeon 6975P-C).", "r²SCAN+U relaxation, 2 runs (19 atoms, spin-polarised): 18 s (6×6×6 k-mesh, 5 steps) and 31 s (8×8×8 k-mesh, 4 steps) on 16 vCPUs (AMD EPYC).", "r²SCAN+U single point with band energies, 2 runs (19 atoms, 8×8×8 k-mesh, spin-polarised): 50 s (bands at 15 k-points) and 95 s (bands at 90 k-points) on 4 vCPUs (Intel Xeon).", "Together these used 96 vCPU-minutes."]}}